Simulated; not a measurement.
{"series": "The Al adatom on Al2La (C15)", "what_changes": "the face", "about": "These values are gathered from the members' own records, and the series may have further members that aren't given here. A pair of members is compared in the methods that have both. The methods disagree on it if two put it in opposite orders, each by more than any stated margin, and it's otherwise too close to tell if one is within that margin. Signs are counted likewise. A percentage is null where the mean size is within the margin. Agreement between methods doesn't show that they're right.", "quantities": [{"quantity": "its migration barrier in the easiest direction, in eV", "methods_and_checks": ["Plane-wave DFT, on the structures of each member's meta-GGA, which began from a learned potential's search. PBEsol and RPBE are single points. A migration barrier is the highest saddle of the lowest route found on which the defect advances without end, over the lowest form that has the same atoms, which needn't lie on that route. The faces are bare and relaxed, and are ideal cuts unless a note says otherwise. A plane's energy here is the mean of an ideal cut's two sides, so a single face of another plane can be lower. This method missed its lab check. The main method differed from 11 measured barriers of a metal's own adatom, on faces of Al, Cu, Ir, Rh and W, by 22% on average (9 too high), and gave no value for 1 more. Our limit for passing is 20%. Vacancies, formation energies and compounds' faces are unchecked."], "members": [{"member": "(100)"}, {"member": "(111)"}, {"member": "(111), in a rearranged cut"}, {"member": "(331)", "note": "Its cell has 102 sites. From the route's own lowest form its barrier is 0.49 eV in r²SCAN. The search found other magnetic states, lower by up to 0.08 eV in r²SCAN. Their energies are used, but their structures weren't relaxed again. r²SCAN tends to overstate metals' magnetism. In r²SCAN the Al adatom on (331) forms for under 0.15 eV, so in equilibrium this face wouldn't stay as it was cut.", "r²SCAN": 0.73, "PBEsol": 1.13, "RPBE": 0.79}]}, {"quantity": "its activation energy in the easiest direction, with its effective formation from the bulk at the exact composition, in eV", "methods_and_checks": ["Plane-wave DFT, on the structures of each member's meta-GGA, which began from a learned potential's search. PBEsol and RPBE are single points. A migration barrier is the highest saddle of the lowest route found on which the defect advances without end, over the lowest form that has the same atoms, which needn't lie on that route. The faces are bare and relaxed, and are ideal cuts unless a note says otherwise. A plane's energy here is the mean of an ideal cut's two sides, so a single face of another plane can be lower. This method missed its lab check. The main method differed from 11 measured barriers of a metal's own adatom, on faces of Al, Cu, Ir, Rh and W, by 22% on average (9 too high), and gave no value for 1 more. Our limit for passing is 20%. Vacancies, formation energies and compounds' faces are unchecked."], "members": [{"member": "(111)"}, {"member": "(111), in a rearranged cut"}]}]}